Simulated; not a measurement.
{"formula": "GdYAl6", "space_group": "P-6m2", "property": "Mössbauer parameters", "of": {"nucleus": "155Gd"}, "method": {"name": "r²SCAN", "program": "dft", "known_error": "In our tests its isomer shifts missed 17 measured ones by 0.02 mm/s on average, of a range of 0.7."}, "notes": ["The parameters are for atoms at rest. Velocities are for the γ ray of 86.5 keV. The coupling is eQVzz, for the ground level's tabulated quadrupole moment Q of +1270 mb (Stone, IAEA, INDC(NDS)-0833, 2021).", "The isomer shift is against a source in SmPd₃, from the density at the nucleus by a straight line that is fitted to the measured shifts of 17 sites. Thirteen of those sites are in closely related silicides, and none is in an oxide. In our tests on three metals, Vzz was 0.4 to 1.6 times the measured one.", "Spin–orbit coupling is left out, which can move the gradients at and beside Gd. In our tests it moved some heavy elements' by next to nothing, and Bi's in Bi₂Se₃ by over half.", "The gradients are those of the magnetic state, whose order, uneven filling of the orbitals or slight distortion can give a site a gradient or an asymmetry that the structure's symmetry forbids.", "The remaining notes are on the crystal's structure and ground state.", "r²SCAN can choose the wrong magnetic order in a metal."], "structure": {"cell": {"a": 6.317, "c": 4.576}, "sites": [["Gd", "1a", 0, 0, 0], ["Y", "1d", "1/3", "2/3", 0.5], ["Al", "3j", 0.5222, 0.4778, 0], ["Al", "3k", 0.8109, 0.1891, 0.5]], "relaxed_in": "r²SCAN", "starting_structure": "a calculated one from the Open Quantum Materials Database"}, "values": {"sites": {"Gd": {"isomer_shift_mm_per_s": 0.54, "quadrupole_coupling_mm_per_s": 1.6, "Vzz_1e21_V_per_m2": 3.63, "asymmetry": 0.03, "Vzz_axis": "along c"}}}, "ground_state": {"method": "r²SCAN", "program": "dft", "energy_above_hull_meV_per_atom": 0, "magnetic_order": "antiferromagnetic"}, "notes_on_the_results": {"notes": ["No hyperfine field is given, since in our tests at Eu and Gd its contact part was 3 to 8 times the whole measured field."]}, "run_times": {"this_property": ["r²SCAN single point with electric field gradients, 2 runs (16 atoms, spin-polarised): 28 s (288 k-points) and 61 s (600 k-points) on 16 vCPUs (Intel Xeon)."]}}